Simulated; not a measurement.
{"formula": "TiAs2", "space_group": "Pnma", "property": "optical response and colour of a metal", "method": {"name": "r²SCAN", "program": "dft", "known_error": "In our tests on 21 metals, its reflectance near 633 nm missed the measured one by 4 percentage points in the median, but by 19 to 28 in copper, TiN and AuAl₂, and in an earlier test by 38 in VN."}, "notes": ["The spectrum is that of independent particles, without local fields or spin–orbit coupling. The free electrons' damping isn't calculated, but taken as 0.1 eV. The transitions between bands are smeared by 0.1 eV, and their lifetimes, which would smooth peaks and dips, are left out.", "A reflectance is a flat surface's at normal incidence, and the colour is that of its mirror reflection in daylight. They and ε are means over polarisations. The film is free-standing and has that mean ε, and the sunlight is AM1.5G. The sphere is far smaller than the wavelength, and a value for a range is a mean over photon energy.", "The lowest plasmon is taken as the first energy at which ε₁ rises through zero with an ε₂ under 2, or under 5 if that zero is sharp. The strongest peak of energy loss can lie far higher. Over 8 eV ε₁ often grazes zero, so the plasmon can be many eV wide, and another zero could have counted. Its energy hasn't been tested against measurement."], "caution": "The crystal's structure or ground state is in some doubt; see the notes after the results.", "values": {"unscreened_plasma_energy_of_free_electrons_eV": 1.89, "least_unscreened_plasma_energy_over_polarisations_eV": 1.35, "polarisation_of_plasmon_and_onset": "along b", "lowest_plasmon_eV": 19.78, "interband_onset_eV": null, "reflectance_percent": {"450 nm": 56, "550 nm": 55, "633 nm": 54, "650 nm": 54}, "permittivity_at_633_nm": {"ε1": 17, "ε2": 28}, "interband_ε2": {"0.5 eV": 41, "0.75 eV": 34, "1 eV": 24, "1.25 eV": 24, "1.5 eV": 28, "2 eV": 27, "3 eV": 29, "5 eV": 12}, "colour_CIELAB": {"L*": 79, "a*": 0, "b*": -1, "C*": 1}, "sunlight_absorbed_by_an_opaque_piece_percent": 45, "daylight_through_a_10_nm_film_percent": 14, "width_of_hyperbolic_range_eV": 0.0, "absorption_of_a_small_sphere_in_water_um2_per_um3": {"400 to 700 nm": 7.3, "700 to 1350 nm": 2.9}, "mean_interband_ε2_from_800_to_2500_nm": 30}, "structure": {"cell": {"a": 6.594, "b": 3.567, "c": 8.594}, "sites": [["Ti", "4c", 0.2355, 0.25, 0.1626], ["As", "4c", 0.074, 0.25, 0.8542], ["As", "4c", 0.1271, 0.25, 0.4569]], "relaxed_in": "r²SCAN", "starting_structure": "a calculated one from the Alexandria database"}, "ground_state": {"method": "r²SCAN", "program": "dft", "energy_above_hull_meV_per_atom": 20, "magnetic_order": "none"}, "notes_on_the_results": {"notes": ["The free electrons' plasma energy is 1.89 eV (2.1 along a, 2.1 along b and 1.3 along c). The plasmon is given for light polarised along b, where the crystal conducts best. That polarisation's ε₁ first rises through zero at 0.27 eV, but with an ε₂ of 77 that is too damped to count as a plasmon. The lowest zero that is sharp, or has little loss, is the plasmon at 19.78 eV.", "Up to 8 eV, the mean ε₂ of the transitions between bands has a local peak of 30 at 2.9 eV. For light polarised along b, the ε₂ of the transitions between bands is already over 1 at 0.3 eV, the lowest energy that is looked at, so no onset is given. A clear window, in which it stays under 1 just above the plasmon, is looked for only where the plasmon lies under 5 eV.", "At 633 nm, depending on the polarisation, it reflects 56% along a, 51% along b and 56% along c, a contrast of 5 points.", "The absorption of a small sphere of it in water has no strong, clear peak between 0.5 and 5 eV, but rises to 40 μm² per μm³ by 5 eV. The sphere's plasmon needs ε₁ near −3.5 and a small ε₂.", "From 3.28 eV to 3.66 eV, ε₁ is negative for one polarisation and positive for another. But to count as hyperbolic it has to be larger in size than ε₂ in both, and no such range is 0.05 eV wide. Within that stretch it comes nearest at 3.48 eV, where ε is 4.2 + 28i along a, −4.2 + 29i along b and −0.75 + 23i along c.", "The remaining notes are on the crystal's structure and ground state.", "Another structure of this formula, one from the Materials Project in space group Pnnm, lies 9 meV per atom below the crystal."]}, "run_times": {"this_property": ["r²SCAN single point with independent-particle optics (12 atoms, 320 k-points, 160-point k-mesh for the optics, 166 bands, k·p interpolation between the k-points): 3.3 min on 4 vCPUs (Intel Xeon)."]}}